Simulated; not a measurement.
{"formula": "FePS3", "space_group": "C2/m", "property": "the electronic and static permittivities, Born charges and optical vibrations at Γ", "method": {"name": "the dielectric response, starting from the crystal as relaxed in B3LYP", "program": "our DFT code", "as_run": ["Our DFT code calculated the response to a field and the vibrations at Γ by perturbation theory in B3LYP, for the relaxed crystal, in its magnetic order and averaged over that order's domains. The force constants come from a coarser k-mesh than usual, on which soft polar vibrations come out too soft."], "in_general": "Perturbation theory gives the electronic permittivity and, except in most magnets, the Born charges. Where it can't take the ground state's functional, another stands in. Harmonic vibrations give the ions' part. Against measurements, r²SCAN's electronic permittivity was typically 5% off (HSE06's 2%), at worst 31% high or 66% low, and the top frequency 3%. Across 120 crystals, r²SCAN's static permittivity was typically 4% off below 20, and 21% above. Our DFT code gives the electrons' response and force constants. A repeat uses VASP. Our own scripts take slopes where runs give only forces or Berry phases, impose symmetry and sum rules, find the modes, and apply Gonze and Lee's formulas."}, "notes": ["Our DFT code calculated the response to a field and the vibrations at Γ by perturbation theory in B3LYP, for the relaxed crystal, in its magnetic order and averaged over that order's domains. The force constants come from a coarser k-mesh than usual, on which soft polar vibrations come out too soft."], "caution": "Some of these results are doubtful; see the notes after them.", "structure": {"cell": {"a": 6.069, "b": 10.54, "c": 11.362, "beta": 102.82}, "sites": [["Fe", "4g", 0, 0.1695, 0], ["P", "4i", 0.4603, 0, 0.9008], ["S", "4i", 0.2322, 0, 0.144], ["S", "8j", 0.2226, 0.3369, 0.1451]], "relaxed_in": "B3LYP", "starting_structure": "a measured one from the Crystallography Open Database"}, "values": {"electronic_permittivity": null, "static_permittivity": null, "refractive_index": null, "birefringence": null, "lowest_optical_vibration_at_Γ_in_cm⁻¹": null, "highest_vibration_at_Γ_without_the_longitudinal_shift_in_cm⁻¹": null, "highest_vibration_at_Γ_with_the_longitudinal_shift_in_cm⁻¹": null}, "notes_on_the_results": {"notes": ["This tool's values are printed only as calculated, and are too unsure to count as results. The response to a field didn't converge with the k-points of our usual mesh, and a run on a finer one gave no result. It has a soft vibration that may be polar, which may need a finer k-mesh than is used for a cell of this size.", "Electronic permittivity ε∞, with the ions held: 4.23 along b, and from 1.80 to 4.23 in the plane of a and c, with a mean of 3.42. Well below the gap and above the vibrations, the mean gives a refractive index of 1.848, and the birefringence is 0.715. Light that passes straight through the layers has indices of 2.056 and 2.056, which differ by 0.000.", "Born charges in e, as means over directions: Fe +1.88 (principal values +0.52, +2.53 and +2.59), P +2.02 (principal values +0.31, +2.88 and +2.88), S1 −1.30 (principal values −2.24, −1.37 and −0.27), S2 −1.30 (principal values −2.24, −1.41 and −0.26).", "The static permittivity is too unsure to count as a result. A vibration at Γ is imaginary, at 56i cm⁻¹, so in B3LYP the crystal would distort, unless zero-point motion or heat holds it. The ions' response holds only at a minimum. Moving the atoms along the vibration at 56i cm⁻¹ would lower the space group to C2. From the electrons and the real vibrations alone, the static permittivity would be 5.25 along b, and from 1.85 to 9.10 in the plane of a and c, with a mean of 5.40.", "Optical vibrations at Γ, without the longitudinal shift, run from 56i to 567 cm⁻¹, and number 27. The lowest one's kinetic energy is 69% Fe and 26% S, and the highest one's 83% P and 17% S. With the field that a long polar wave brings, the highest frequency in any direction is 580 cm⁻¹, and that vibration's kinetic energy is 61% P and 39% S.", "By site, the lowest vibration's kinetic energy is 69% Fe, 15% S2 and 11% S1."], "on_the_method": {"caveats": ["This tool's values are printed only as calculated, and are too unsure to count as results. The response to a field didn't converge with the k-points of our usual mesh, and a run on a finer one gave no result. It has a soft vibration that may be polar, which may need a finer k-mesh than is used for a cell of this size.", "The static permittivity is too unsure to count as a result. A vibration at Γ is imaginary, at 56i cm⁻¹, so in B3LYP the crystal would distort, unless zero-point motion or heat holds it.", "Its layers, chains or molecules are all but unbound in this functional, so its volume probably depends on where the relaxation stopped."]}}, "run_times": {"this_calculation": ["Our DFT code, B3LYP DFPT Γ-point phonons with their ground state (20 atoms, 6 k-points, spin-polarised): 6.4 h on 32 vCPUs (AMD EPYC).", "Our DFT code, B3LYP single point (20 atoms, 16 k-points, spin-polarised): 95 s on 16 vCPUs (AMD EPYC).", "Our DFT code, B3LYP DFPT permittivity and Born charges with their ground state (20 atoms, 16 k-points, spin-polarised): 71 min on 32 vCPUs (AMD EPYC).", "Our DFT code, B3LYP DFPT permittivity and Born charges with their ground state, unfinished (20 atoms, 54 k-points, spin-polarised): 20 h on 32 vCPUs (AMD EPYC).", "Together these used 883 vCPU-hours."]}}